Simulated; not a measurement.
{"formula": "Y4Ir3Au", "space_group": "P4/mmm", "property": "Bader charges", "method": {"name": "r²SCAN, with Bader's analysis of the density", "program": "our DFT code", "known_error": "In our tests on over 100 crystals, our DFT code's and VASP's mean charges of an element differed by 0.01 e in the median, and by about 0.3 e at most, in perchlorates, where our DFT code's match a calculation with all the electrons."}, "notes": ["Sites are numbered by element in the order of the structure's list, and are given only where an element's atoms differ by 0.05 e or more.", "A Bader charge is not an oxidation state: in a salt it's usually smaller, and in an alloy it also counts how the atoms share the space.", "Our own script averages the atoms' charges, and gives any maximum of the density on a bond between two like atoms of a non-metal or metalloid to those atoms.", "Electrons between the atoms, as in an electride, count as an atom's unless the density has a maximum there.", "The values leave out spin–orbit coupling.", "The remaining notes are on the crystal's structure and ground state.", "The magnetic orders were compared without spin–orbit coupling, which is strong on Ir, and can change which is lowest."], "caution": "The crystal's structure or ground state is in some doubt; see the notes after the results.", "values": {"mean_charges_e": {"Y": 1.7, "Ir": -1.81, "Au": -1.4}, "charges_of_unlike_sites_e": {"Ir1": -1.76, "Ir2": -1.83, "Ir3": -1.83}, "mean_basin_volumes_Å3": {"Y": 14.1, "Ir": 27.6, "Au": 26.2}}, "structure": {"cell": {"a": 4.889, "c": 6.916}, "sites": [["Y", "4i", 0, 0.5, 0.2444], ["Ir", "1a", 0, 0, 0], ["Ir", "1b", 0, 0, 0.5], ["Ir", "1c", 0.5, 0.5, 0], ["Au", "1d", 0.5, 0.5, 0.5]], "relaxed_in": "r²SCAN", "starting_structure": "a calculated one from the Alexandria database"}, "ground_state": {"method": "r²SCAN", "program": "our DFT code", "energy_above_hull_meV_per_atom": 23, "magnetic_order": "ferromagnetic", "kind_of_order_is_decided_in_this_method": false}, "notes_on_the_results": {"notes": ["The remaining notes are on the crystal's structure and ground state.", "The crystal lies 23 meV per atom above another structure of this formula, one built by analogy with a form of Y₄Ag₃Au, in space group P4/mmm too but with its atoms arranged differently.", "The magnetic order is undecided, since the lowest states are too close to rank with confidence. DFT often gives a metal weak moments that the real one lacks, so this one's may not be real."]}, "run_times": {"this_property": ["Our DFT code, r²SCAN single point with Bader charges (8 atoms, 490 k-points, spin-polarised): 90 s on 4 vCPUs (Intel Xeon)."]}}